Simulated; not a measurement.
{"formula": "ScPdGa2", "space_group": "Pnma", "property": "relaxed structure and formation energy", "method": {"name": "r²SCAN", "program": "dft", "known_error": "On alloys and other crystals with few anions or none in our tests, it missed measured formation enthalpies by 0.05 eV per atom and volumes by 1.5% on average. Its competing phases and elements may have used any of our builds. Put on one zero, their energies agreed within 0.13 meV per atom in nine of ten, but about one magnetic run in fifty ended in another state."}, "notes": ["A learned potential took the relaxation's first steps, and DFT finished it. No distortion of lower symmetry was looked for, except any that an order of spins or orbitals brings, so the crystal may be unstable against one.", "The hull is built from a list of measured and predicted phases of these elements, in the same method. Most of those were relaxed by a learned potential and then loosely by DFT, which in a few left the potential's cell as it was.", "In our tests the cohesive energies of 22 transition metals missed by 0.4 eV per atom on average, and a compound carries its elements' errors in proportion.", "The states at the Fermi level are averaged over about 0.1 eV.", "A label such as Ga1 counts that element's sites, in the structure's order.", "The formation energy is relative to hcp Sc (ferromagnetic in r²SCAN, unlike the real metal; the moments lower that metal by about 40 meV per Sc atom), fcc Pd (ferromagnetic in r²SCAN, unlike the real metal; the moments lower that metal by about 10 meV per Pd atom) and α-Ga."], "structure": {"cell": {"a": 6.561, "b": 4.069, "c": 10.024}, "sites": [["Sc", "4c", 0.2477, 0.25, 0.172], ["Pd", "4c", 0.445, 0.25, 0.8988], ["Ga", "4c", 0.0598, 0.25, 0.8427], ["Ga", "4c", 0.2786, 0.25, 0.4643]], "relaxed_in": "r²SCAN", "before_relaxation": {"source": "a calculated one from the Alexandria database", "space_group": "Pnma", "cell": {"a": 6.589, "b": 4.126, "c": 10.081}, "sites": [["Sc", "4c", 0.247, 0.25, 0.1709], ["Pd", "4c", 0.4471, 0.25, 0.8993], ["Ga", "4c", 0.0598, 0.25, 0.8419], ["Ga", "4c", 0.2792, 0.25, 0.4629]]}}, "values": {"formation_energy_eV_per_atom": -0.784, "energy_above_hull_meV_per_atom": 9, "cohesive_energy_eV_per_atom": 4.24, "band_gap_eV": 0.0, "states_at_fermi_level_per_eV_per_atom": 0.36, "unenhanced_sommerfeld_coefficient_mJ_per_K2_per_mol_of_atoms": 0.84, "density_g_per_cm3": 7.22, "volume_Å3_per_atom": 16.73, "magnetic_order": "none", "dimensions_of_bonding": 3, "is_polar": false, "nearest_neighbours_Å": {"Pd–Ga": 2.53, "Sc–Ga": 2.87}, "neighbours": {"Sc": "9 Ga (7 at 2.87 to 2.94 and 2 at 3.37 to 3.52 Å), 5 Pd (2 at 2.95, 1 at 3.03 and 2 at 3.30 Å) and 2 Sc at 3.63 Å", "Pd": "5 Ga (1 at 2.53, 1 at 2.58 and 3 at 2.59 Å), 5 Sc (2 at 2.95, 1 at 3.03 and 2 at 3.30 Å) and 2 Pd at 2.96 Å [distorted cuboctahedron]", "Ga1": "2 Pd at 2.53 and 2.59 Å, 3 Ga (2 at 2.60 and 1 at 2.67 Å) and 4 Sc (2 at 2.87 and 2 at 2.94 Å)", "Ga2": "3 Pd (1 at 2.58 and 2 at 2.59 Å), 3 Ga (2 at 2.60 and 1 at 2.67 Å) and 4 Sc (2 at 2.92, 1 at 2.94 and 1 at 3.37 Å)"}, "lowest_mixture_of_other_formulas": [{"formula": "Sc3PdGa5", "space_group": "P-62m", "share_of_atoms": 0.643, "formation_energy_eV_per_atom": -0.79, "structure_is_by_analogy": true}, {"formula": "ScPd3Ga2", "space_group": "P6_3/mmc", "share_of_atoms": 0.214, "formation_energy_eV_per_atom": -0.824, "structure_is_by_analogy": true}, {"formula": "PdGa", "space_group": "P2_13", "share_of_atoms": 0.143, "formation_energy_eV_per_atom": -0.656, "structure_is_from": "the Materials Project"}], "energy_above_that_mixture_meV_per_atom": -6}, "notes_on_the_results": {"notes": ["The crystal lies 9 meV per atom above another structure of this formula, one built by analogy with a form of LuPdGa₂, in space group Cmcm. That structure has a formation energy of −0.793 eV per atom and 16.8 Å³ per atom, and is listed with 8 atoms in its primitive cell. On its own mesh of k-points, that structure's gap is zero in r²SCAN.", "No lower state came from starting with parallel or opposed spins."]}, "run_times": {"relaxation_and_ground_state": ["The learned potential PET-MAD, first guess at the structure, which DFT may not use (16 atoms): 13 s on 4 vCPUs (AMD EPYC).", "r²SCAN single point, 3 runs (16 atoms): from 14 s (126 k-points, light settings) to 24 s (36 k-points, spin-polarised) on 4 vCPUs (Intel Xeon), summing to 60 s.", "r²SCAN single point, 9 runs: from 8 s (16 atoms, 126 k-points, spin-polarised, light settings) to 48 s (32 atoms, 72 k-points, spin-polarised, light settings) on 16 vCPUs, summing to 3.0 min.", "r²SCAN relaxation (16 atoms, 150 k-points, 6 steps): 22 s on 16 vCPUs (Intel Xeon).", "r²SCAN single point with band energies (16 atoms, 168 k-points, bands at 174 k-points): 29 s on 16 vCPUs (Intel Xeon).", "Together these used 66 vCPU-minutes."]}}